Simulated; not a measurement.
{"formula": "BaCaLa2", "space_group": "P4mm", "property": "Bader charges", "method": {"name": "r²SCAN, with Bader's analysis of the density", "program": "our DFT code", "known_error": "In our tests on over 100 crystals, our DFT code's and VASP's mean charges of an element differed by 0.01 e in the median, and by about 0.3 e at most, in perchlorates, where our DFT code's match a calculation with all the electrons."}, "notes": ["Sites are numbered by element in the order of the structure's list, and are given only where an element's atoms differ by 0.05 e or more.", "A Bader charge is not an oxidation state: in a salt it's usually smaller, and in an alloy it also counts how the atoms share the space.", "Our own script averages the atoms' charges, and gives any maximum of the density on a bond between two like atoms of a non-metal or metalloid to those atoms.", "The remaining notes are on the crystal's structure and ground state.", "r²SCAN can give a metal moments that are too large, or that the real one lacks, and can choose the wrong order."], "caution": "Some of these results are doubtful; see the notes after them.", "structure": {"cell": {"a": 3.918, "c": 11.7}, "sites": [["Ba", "1a", 0, 0, 0], ["Ca", "1b", 0.5, 0.5, 0.2863], ["La", "1a", 0, 0, 0.5254], ["La", "1b", 0.5, 0.5, 0.7306]], "relaxed_in": "r²SCAN", "starting_structure": "a calculated one from the Alexandria database"}, "values": {"mean_charges_e": null}, "ground_state": {"method": "r²SCAN", "program": "our DFT code", "energy_above_hull_meV_per_atom": 59, "magnetic_order": "antiferromagnetic", "kind_of_order_is_decided_in_this_method": false}, "notes_on_the_results": {"notes": ["A run for this analysis departs from the ground state's: a moment differs by 0.18 μB. So one of the two isn't converged, or they are in different states. For that reason its figures, which follow, don't count as the crystal's values.", "Bader charges, in e, as each element's mean: Ba +0.48, Ca +0.49 and La −0.47.", "The density has maxima away from the nuclei, whose 0.03 electrons per formula unit belong to no atom.", "Where an element's atoms differ, their charges by site are: La1 −0.57 and La2 −0.36.", "The atoms' regions have mean volumes, in Å³, of: Ba 43.2, Ca 35.4 and La 50.3.", "The remaining notes are on the crystal's structure and ground state.", "The magnetic order is undecided, since the lowest states are too close to rank with confidence."]}, "run_times": {"this_property": ["Our DFT code, r²SCAN single point with Bader charges, 2 runs (8 atoms, 576 k-points, spin-polarised): 2.0 to 2.6 min each on 16 vCPUs (AMD EPYC)."]}}